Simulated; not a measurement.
{"formula": "Fe3Co", "space_group": "Cmmm", "property": "optical response and colour of a metal", "method": {"name": "r²SCAN", "program": "dft", "known_error": "In our tests on 21 metals, its reflectance near 633 nm missed the measured one by 4 percentage points in the median, but by 19 to 28 in copper, TiN and AuAl₂, and in an earlier test by 38 in VN."}, "notes": ["The spectrum is that of independent particles, without local fields or spin–orbit coupling. The free electrons' damping isn't calculated, but taken as 0.1 eV. The transitions between bands are smeared by 0.1 eV, and their lifetimes, which would smooth peaks and dips, are left out.", "A reflectance is a flat surface's at normal incidence, and the colour is that of its mirror reflection in daylight. They and ε are means over polarisations. The film is free-standing and has that mean ε, and the sunlight is AM1.5G. The sphere is far smaller than the wavelength, and a value for a range is a mean over photon energy. The dip is the lowest clear local minimum from 390 to 750 nm, and its place is only rough.", "These are the figures of the magnetic order that is given, and can change much with that order. The plasma energy and colour can be far off if the moments are false.", "The lowest plasmon is taken as the first energy at which ε₁ rises through zero with an ε₂ under 2, or under 5 if that zero is sharp. The strongest peak of energy loss can lie far higher.", "The remaining notes are on the crystal's structure and ground state.", "r²SCAN puts the magnetic metals Cr, Fe and Co too low in energy beside many of their compounds, so one that has been made can seem unstable, most of all where that element is among its competing phases.", "r²SCAN can give a metal moments that are too large, or that the real one lacks, and can choose the wrong order."], "values": {"unscreened_plasma_energy_of_free_electrons_eV": 6.35, "least_unscreened_plasma_energy_over_polarisations_eV": 6.26, "polarisation_of_plasmon_and_onset": "none, as they are those of the mean ε", "lowest_plasmon_eV": 7.05, "interband_onset_eV": null, "reflectance_percent": {"450 nm": 52, "550 nm": 53, "633 nm": 55, "650 nm": 55}, "permittivity_at_633_nm": {"ε1": -1.1, "ε2": 20}, "dip_in_reflectance": {"wavelength_nm": 410, "reflectance_percent": 50}, "interband_ε2": {"0.5 eV": 23, "0.75 eV": 18, "1 eV": 22, "1.25 eV": 22, "1.5 eV": 21, "2 eV": 20, "3 eV": 16, "5 eV": 5.7}, "plasmonic_quality_−ε1/ε2_at_633_nm": 0.05, "colour_CIELAB": {"L*": 78, "a*": 1, "b*": 2, "C*": 2}, "sunlight_absorbed_by_an_opaque_piece_percent": 38, "daylight_through_a_10_nm_film_percent": 23, "width_of_hyperbolic_range_eV": 0.0, "absorption_of_a_small_sphere_in_water_um2_per_um3": {"400 to 700 nm": 14, "700 to 1350 nm": 5.9}, "mean_interband_ε2_from_800_to_2500_nm": 21}, "structure": {"cell": {"a": 5.706, "b": 11.34, "c": 2.835}, "sites": [["Fe", "4e", 0.25, 0.25, 0], ["Fe", "4g", 0.2448, 0, 0], ["Fe", "4j", 0, 0.3758, 0.5], ["Co", "4j", 0, 0.1258, 0.5]], "relaxed_in": "r²SCAN", "starting_structure": "a calculated one from the Alexandria database"}, "ground_state": {"method": "r²SCAN", "program": "dft", "energy_above_hull_meV_per_atom": 4, "magnetic_order": "ferromagnetic"}, "notes_on_the_results": {"notes": ["The free electrons' plasma energy is 6.35 eV (6.3 along a, 6.3 along b and 6.5 along c). The mean ε₁ first rises through zero at 2.93 eV, but with an ε₂ of 17 that is too damped to count as a plasmon. The lowest zero that is sharp, or has little loss, is the plasmon at 7.05 eV. By axis, the lowest plasmons are: 7.04 eV (a zero at 2.28 eV is too damped) along a, 7.06 eV (a zero at 2.29 eV is too damped) along b and 7.06 eV (a zero at 2.92 eV is too damped) along c.", "Up to 8 eV, the mean ε₂ of the transitions between bands has a local peak of 6.4 at 7.6 eV. It is already over 1 at 0.3 eV, the lowest energy that is looked at, so no onset is given. A clear window, in which it stays under 1 just above the plasmon, is looked for only where the plasmon lies under 5 eV.", "The absorption of a small sphere of it in water has no strong, clear peak between 0.5 and 5 eV, but rises to 85 μm² per μm³ by 5 eV. The sphere's plasmon needs ε₁ near −3.5 and a small ε₂.", "From 2.29 eV to 3.42 eV, ε₁ is negative for one polarisation and positive for another, and that is the widest of several such stretches. But to count as hyperbolic it has to be larger in size than ε₂ in both, and no such range is 0.05 eV wide. Within that stretch it comes nearest at 2.64 eV, where ε is 1.2 + 18i along a, 0.00 + 18i along b and −2.1 + 17i along c."]}, "run_times": {"this_property": ["r²SCAN single point with independent-particle optics (8 atoms, 864 k-points, 71 empty bands, spin-polarised): 20 min on 16 vCPUs (AMD EPYC)."]}}